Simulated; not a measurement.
{"material": "amorphous SiO₂/largely crystalline HfO₂ with an oxide layer of 75% Sc and 25% Bi", "family": "dipole layers between amorphous silica and largely crystalline hafnia", "design": {"dopant": "Bi", "codopant": "Sc", "share": 75}, "added_cations_1e14_per_cm2": {"Bi": 1.81, "Sc": 5.44}, "method": "Learned potentials made this structure. NEP89 quenched the two films, and PET-MAD relaxed them, and then, with every mass set to 25 u, melted the middle of the stack at 5000 K, held it at 3200 K for 4.5 ps, cooled it to 1400 K in 9 ps and then to 100 K, and relaxed it. r²SCAN at 500 eV (PAW, Γ point, dipole correction) then relaxed it for up to 12 steps, towards 0.12 eV/Å. Atoms tagged 0 stayed where the potentials put them, and those tagged 2 moved as one body. The undoped stacks' and crystalline oxides' values were calculated beforehand in the DFT code, with the same PAW files. A threshold shift is the vacuum step of a blank, which is the same stack with a layer of HfO₂, less this stack's.", "check_against_measurements": "This method missed its check: for six elements, differences between mean shifts were 0.32 V off, where 0.25 was allowed and predicting no change gives 0.44. That supports a large change's direction, and not its size. The other quantities are unchecked. No measured shift was compared for Bi. Measured with Sc alone, in other stacks: −0.05 V for a whole film of its oxide, with fixed charge taken out (Adachi et al., ECS Transactions 11(4), 157, 2007).", "limits": "There is no silicon channel, gate metal or fixed charge, and the layer was put at the interface by hand. The potentials have no explicit long-range electrostatics. PET-MAD's energies favour large dipoles more than r²SCAN's do, so it probably exaggerates differences between layers. The slab's free faces can set its gap. The melt's height is fixed by an assumed volume for each oxide, which the added thickness mostly repeats.", "note": "This is one small glass. Its step scatters from glass to glass by 0.6 to 1.2 V, depending on the layer, so only the mean of many is a prediction. A state's shares are as the DFT code divides it among the atoms, and another division would give other shares.", "zero_of_the_shifts": "The blank only adds HfO₂ to HfO₂, which should shift nothing, yet its vacuum step lies 0.26 ± 0.05 V from that of the stack with no layer, for an unknown cause. So the zero of these shifts is unsure by about that much, and those from the blank were mostly more negative than the measured ones.", "threshold_shift_of_all_cells_V": {"mean": -0.292, "standard_error": 0.066, "cells": 126, "mean_from_the_stack_with_no_layer": -0.022}, "r2SCAN": {"vacuum_step_hafnia_less_silica_eV": -0.927, "slab_gap_eV": 2.99, "highest_filled_state_shares": {"Si": 0.0, "O": 0.95, "Hf": 0.04, "Sc": 0.0, "Bi": 0.0}, "lowest_empty_state_shares": {"Si": 0.02, "O": 0.39, "Hf": 0.0, "Sc": 0.02, "Bi": 0.57}, "threshold_shift_V": -0.553, "largest_force_left_eV_per_angstrom": 0.118, "dopants": {"Bi": {"effective_coordination_number": 3.95, "oxygen_bond_angstrom": 2.18, "share_of_its_oxygens_on_Si": 0.11, "share_of_its_oxygens_on_Hf": 0.78}, "Sc": {"effective_coordination_number": 4.65, "oxygen_bond_angstrom": 2.059, "share_of_its_oxygens_on_Si": 0.44, "share_of_its_oxygens_on_Hf": 0.6}}, "Si_O_Si_bridges": 41, "oxygens_on_one_Si": 14, "O_O_bonds": 0}, "structure_from_the_learned_potentials": {"cell_angstrom": [10.5, 10.5, 29.0], "elements": "Si O Si O O O O O O Si O O Si O O O Si O O O Si O O O Si O O O O O Si O Si Si Si Si Si Si O O O O O Si Si O O O Si O O Si O Si Si O O Si O Si O O O O Si O O O O O Si O O Hf O O O O O O O O Hf Hf O Hf O O Hf O O O O O O O O O Hf Hf Hf Hf Hf Hf Hf O Hf O O O O O Hf Hf Hf Hf O O O Hf O O O Hf O O O Hf O O O O O Hf Hf O O O O Hf O Hf O O Sc Sc O O Sc O Bi O Sc O O O O O O Bi Sc O O Sc", "tags": "00101001100001000111111100000101000011100011011011010110011001000110111021122122111211212121211222121211122111121121221122221122221212211212122111111111111111111111", "positions_angstrom": [[4.132, 8.754, 6.12], [2.688, 8.373, 5.418], [1.457, 9.186, 14.789], [7.721, 10.191, 6.481], [8.629, 8.359, 12.739], [3.812, 10.216, 6.728], [1.936, 1.716, 6.238], [4.233, 2.792, 10.435], [4.55, 8.759, 12.201], [5.612, 3.394, 6.832], [0.353, 2.418, 8.328], [10.269, 0.332, 6.834], [8.254, 7.881, 8.655], [9.462, 2.868, 10.524], [8.756, 3.938, 8.09], [3.432, 5.638, 8.538], [9.342, 2.672, 8.921], [2.402, 1.22, 11.331], [5.013, 7.248, 14.596], [6.925, 2.545, 10.573], [3.643, 7.474, 11.897], [5.99, 4.884, 10.539], [1.392, 2.329, 13.623], [1.334, 6.077, 9.958], [0.407, 1.832, 6.79], [3.043, 1.366, 8.507], [9.001, 9.326, 8.638], [4.945, 4.82, 6.408], [0.233, 7.231, 5.739], [2.702, 8.328, 15.534], [9.237, 6.753, 6.178], [3.148, 7.788, 10.353], [8.638, 3.799, 6.463], [2.546, 6.866, 9.163], [3.883, 5.871, 6.983], [1.753, 7.31, 6.265], [3.419, 7.079, 14.727], [8.15, 2.921, 11.592], [4.629, 0.174, 10.375], [9.83, 2.774, 5.962], [2.514, 5.866, 6.088], [5.71, 3.415, 8.436], [0.928, 4.402, 15.417], [0.619, 2.887, 14.972], [7.04, 8.724, 6.262], [2.74, 7.283, 13.241], [0.439, 8.195, 14.058], [8.46, 1.379, 8.443], [5.686, 3.408, 10.011], [0.066, 0.486, 12.153], [4.424, 7.41, 7.008], [7.52, 7.921, 11.664], [5.634, 8.903, 5.458], [5.742, 5.366, 12.075], [1.497, 0.931, 12.704], [9.16, 6.843, 7.801], [8.917, 5.226, 5.75], [3.526, 1.344, 10.124], [8.018, 7.445, 10.183], [3.354, 1.25, 6.939], [6.888, 8.104, 7.783], [0.414, 5.218, 12.662], [7.098, 3.296, 6.166], [4.581, 2.198, 6.427], [8.854, 0.055, 7.593], [2.067, 10.32, 13.765], [7.974, 1.757, 12.695], [1.863, 7.658, 7.885], [5.779, 4.188, 13.162], [4.231, 5.966, 11.864], [5.336, 10.094, 11.746], [8.114, 7.74, 5.515], [9.197, 1.625, 23.528], [8.908, 1.27, 15.87], [0.198, 9.052, 18.942], [6.388, 1.622, 23.578], [9.198, 5.127, 23.526], [8.116, 8.799, 19.752], [1.458, 3.373, 21.766], [3.953, 8.623, 23.529], [5.322, 8.53, 19.632], [0.319, 6.976, 17.058], [6.788, 8.558, 18.192], [10.492, 10.372, 23.155], [8.027, 1.621, 19.906], [4.053, 3.427, 19.494], [3.948, 1.63, 23.524], [8.485, 0.387, 17.674], [7.825, 1.624, 22.055], [8.158, 4.976, 19.922], [3.989, 6.872, 21.569], [5.285, 1.623, 19.662], [9.204, 8.625, 23.528], [8.402, 6.415, 14.782], [8.075, 3.321, 17.933], [3.945, 5.127, 23.53], [6.387, 5.123, 23.579], [3.983, 3.38, 21.569], [6.702, 1.641, 18.175], [5.242, 6.874, 23.155], [6.843, 5.041, 18.266], [2.576, 5.125, 22.053], [9.398, 3.342, 19.448], [6.602, 6.82, 15.636], [4.057, 6.863, 19.444], [6.708, 3.374, 21.765], [10.495, 6.874, 23.15], [2.826, 10.445, 17.926], [0.228, 4.602, 18.574], [0.656, 9.643, 16.137], [2.869, 3.567, 17.601], [9.234, 3.372, 21.571], [4.399, 4.039, 16.18], [4.207, 10.304, 19.434], [7.825, 5.124, 22.054], [9.432, 10.458, 19.452], [9.237, 10.372, 21.571], [1.138, 5.124, 23.576], [7.025, 1.787, 15.835], [1.473, 5.374, 17.144], [1.138, 1.623, 23.582], [6.394, 8.625, 23.58], [6.711, 10.373, 21.763], [5.237, 3.374, 23.153], [0.089, 1.643, 19.134], [9.494, 2.956, 14.666], [6.713, 6.875, 21.768], [5.245, 10.372, 23.153], [1.461, 10.374, 21.766], [3.988, 10.37, 21.572], [2.844, 8.611, 19.896], [9.238, 6.875, 21.568], [5.359, 5.164, 19.585], [2.58, 8.625, 22.055], [2.574, 1.624, 22.056], [2.768, 1.777, 19.849], [2.874, 5.089, 19.984], [1.464, 6.876, 21.761], [8.024, 6.685, 17.936], [10.488, 3.372, 23.155], [0.586, 1.888, 16.265], [7.829, 8.624, 22.056], [1.144, 8.622, 23.578], [2.73, 6.796, 17.944], [9.365, 4.925, 13.813], [8.791, 10.409, 12.594], [8.297, 4.342, 12.287], [6.273, 4.901, 16.174], [1.786, 1.642, 18.021], [5.598, 6.948, 17.619], [9.777, 6.881, 19.161], [6.851, 9.457, 11.416], [6.012, 2.238, 13.962], [6.639, 6.725, 12.295], [4.384, 2.588, 15.024], [5.788, 10.334, 17.947], [5.424, 0.692, 12.891], [7.416, 8.548, 16.204], [5.423, 3.296, 17.854], [1.348, 4.394, 11.135], [1.723, 8.644, 17.676], [8.921, 10.338, 14.572], [3.206, 5.666, 15.552], [9.278, 8.296, 15.008]]}, "structure_after_r2SCAN": {"cell_angstrom": [10.5, 10.5, 29.0], "elements": "Si O Si O O O O O O Si O O Si O O O Si O O O Si O O O Si O O O O O Si O Si Si Si Si Si Si O O O O O Si Si O O O Si O O Si O Si Si O O Si O Si O O O O Si O O O O O Si O O Hf O O O O O O O O Hf Hf O Hf O O Hf O O O O O O O O O Hf Hf Hf Hf Hf Hf Hf O Hf O O O O O Hf Hf Hf Hf O O O Hf O O O Hf O O O Hf O O O O O Hf Hf O O O O Hf O Hf O O Sc Sc O O Sc O Bi O Sc O O O O O O Bi Sc O O Sc", "tags": "00101001100001000111111100000101000011100011011011010110011001000110111021122122111211212121211222121211122111121121221122221122221212211212122111111111111111111111", "positions_angstrom": [[4.132, 8.754, 6.12], [2.688, 8.373, 5.418], [1.529, 9.547, 14.648], [7.721, 10.191, 6.481], [8.789, 8.395, 12.464], [3.812, 10.216, 6.728], [1.936, 1.716, 6.238], [4.236, 2.896, 10.418], [4.544, 8.921, 12.045], [5.612, 3.394, 6.832], [0.353, 2.418, 8.328], [10.269, 0.332, 6.834], [8.254, 7.881, 8.655], [9.456, 2.92, 10.512], [8.756, 3.938, 8.09], [3.432, 5.638, 8.538], [9.342, 2.672, 8.921], [2.47, 1.293, 11.208], [5.018, 7.636, 14.359], [6.906, 2.592, 10.588], [3.638, 7.645, 11.768], [5.985, 4.953, 10.561], [1.488, 2.665, 13.329], [1.347, 6.112, 9.959], [0.407, 1.832, 6.79], [3.043, 1.366, 8.507], [9.001, 9.326, 8.638], [4.945, 4.82, 6.408], [0.233, 7.231, 5.739], [2.768, 8.66, 15.343], [9.237, 6.753, 6.178], [3.158, 7.896, 10.231], [8.638, 3.799, 6.463], [2.546, 6.866, 9.163], [3.883, 5.871, 6.983], [1.753, 7.31, 6.265], [3.446, 7.411, 14.52], [8.158, 2.951, 11.58], [4.761, 0.302, 10.228], [9.83, 2.774, 5.962], [2.514, 5.866, 6.088], [5.71, 3.415, 8.436], [0.988, 4.742, 15.143], [0.698, 3.24, 14.671], [7.04, 8.724, 6.262], [2.684, 7.524, 13.073], [0.465, 8.609, 13.921], [8.46, 1.379, 8.443], [5.697, 3.485, 10.011], [0.137, 0.703, 12.062], [4.424, 7.41, 7.008], [7.555, 7.977, 11.576], [5.634, 8.903, 5.458], [5.722, 5.499, 12.074], [1.566, 1.17, 12.563], [9.16, 6.843, 7.801], [8.917, 5.226, 5.75], [3.604, 1.424, 10.059], [7.936, 7.366, 10.124], [3.354, 1.25, 6.939], [6.888, 8.104, 7.783], [0.346, 5.326, 12.468], [7.098, 3.296, 6.166], [4.581, 2.198, 6.427], [8.854, 0.055, 7.593], [2.187, 10.675, 13.683], [8.044, 1.766, 12.66], [1.863, 7.658, 7.885], [5.626, 4.398, 13.246], [4.249, 6.15, 11.799], [5.407, 10.198, 11.61], [8.114, 7.74, 5.515], [9.344, 2.043, 23.154], [9.048, 1.536, 15.552], [0.319, 9.392, 18.672], [6.535, 2.041, 23.204], [9.345, 5.546, 23.151], [8.248, 9.204, 19.431], [1.605, 3.792, 21.392], [4.1, 9.042, 23.155], [5.454, 8.943, 19.307], [0.392, 7.323, 16.671], [6.917, 8.966, 17.882], [10.639, 10.79, 22.78], [8.177, 2.023, 19.541], [4.19, 3.841, 19.114], [4.095, 2.048, 23.15], [8.604, 0.709, 17.362], [7.972, 2.043, 21.681], [8.321, 5.375, 19.544], [4.136, 7.291, 21.195], [5.434, 2.051, 19.304], [9.35, 9.044, 23.154], [8.572, 6.74, 14.693], [8.215, 3.717, 17.559], [4.092, 5.546, 23.155], [6.534, 5.541, 23.205], [4.13, 3.799, 21.195], [6.84, 2.039, 17.816], [5.389, 7.292, 22.78], [6.99, 5.445, 17.895], [2.723, 5.544, 21.679], [9.53, 3.707, 19.077], [6.686, 7.23, 15.285], [4.232, 7.251, 19.076], [6.855, 3.793, 21.391], [10.642, 7.292, 22.776], [2.99, 10.864, 17.574], [0.384, 4.919, 18.219], [0.765, 10.004, 16.015], [3.013, 3.966, 17.229], [9.381, 3.791, 21.197], [4.568, 4.349, 15.759], [4.366, 10.739, 19.073], [7.972, 5.543, 21.68], [9.589, 10.849, 19.114], [9.384, 10.791, 21.196], [1.285, 5.543, 23.202], [7.144, 2.075, 15.58], [1.616, 5.732, 16.824], [1.284, 2.042, 23.208], [6.541, 9.044, 23.206], [6.858, 10.792, 21.388], [5.384, 3.793, 22.778], [0.241, 2.013, 18.755], [9.582, 3.25, 14.371], [6.86, 7.294, 21.394], [5.392, 10.791, 22.779], [1.608, 10.793, 21.392], [4.134, 10.789, 21.198], [2.978, 9.03, 19.499], [9.384, 7.294, 21.194], [5.522, 5.556, 19.232], [2.727, 9.044, 21.681], [2.721, 2.043, 21.681], [2.916, 2.19, 19.478], [3.023, 5.499, 19.608], [1.611, 7.294, 21.386], [8.175, 7.129, 17.634], [10.635, 3.791, 22.781], [0.696, 2.204, 15.926], [7.976, 9.043, 21.682], [1.291, 9.041, 23.204], [2.84, 7.184, 17.634], [9.304, 5.21, 13.624], [8.956, 10.39, 12.539], [8.152, 4.392, 12.25], [6.401, 5.313, 15.828], [1.942, 2.057, 17.644], [5.734, 7.338, 17.3], [9.916, 7.239, 18.879], [6.884, 9.5, 11.323], [6.04, 2.315, 13.818], [6.688, 6.82, 12.343], [4.451, 2.681, 14.926], [5.913, 10.736, 17.613], [5.452, 0.794, 12.75], [7.49, 8.923, 15.905], [5.565, 3.71, 17.486], [1.369, 4.407, 11.076], [1.937, 9.057, 17.5], [9.057, 10.459, 14.489], [3.271, 5.971, 15.285], [9.592, 8.451, 15.293]]}, "run_times": ["melt and quench of 2 cells with the learned potential PET-MAD, 64 runs (164 atoms): 3,296 to 5,388 s each on 4 vCPUs (AMD EPYC).", "r²SCAN relaxation, 126 runs (164 atoms): 92 to 1,962 s each on 16 vCPUs (AMD EPYC, Intel Xeon).", "HSE06 single point, 4 runs (164 atoms): 405 to 858 s each on 16 vCPUs (AMD EPYC, Intel Xeon)."]}